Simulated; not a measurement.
{"formula": "TiP2O7", "space_group": "P2_1/c", "property": "Bader charges", "method": {"name": "r²SCAN, with Bader's analysis of the density", "program": "our DFT code", "known_error": "In our tests on over 100 crystals, our DFT code's and VASP's mean charges of an element differed by 0.01 e in the median, and by about 0.3 e at most, in perchlorates, where our DFT code's match a calculation with all the electrons."}, "notes": ["Sites are numbered by element in the order of the structure's list, and are given only where an element's atoms differ by 0.05 e or more.", "A Bader charge is not an oxidation state: in a salt it's usually smaller, and in an alloy it also counts how the atoms share the space.", "Our own script averages the atoms' charges, and gives any maximum of the density on a bond between two like atoms of a non-metal or metalloid to those atoms.", "The remaining notes are on the crystal's structure and ground state.", "In a wide-gap oxide of Ti, V, Nb, Ta, Mo or W, the gap in r²SCAN is typically 0 to 15% below the measured edge of absorption, by our tests."], "values": {"mean_charges_e": {"Ti": 2.48, "P": 3.91, "O": -1.47}, "charges_of_unlike_sites_e": {"O1": -1.43, "O2": -1.44, "O3": -1.47, "O4": -1.44, "O5": -1.46, "O6": -1.59, "O7": -1.47}, "mean_basin_volumes_Å3": {"Ti": 6.8, "P": 2.8, "O": 15.9}}, "structure": {"cell": {"a": 7.138, "b": 8.155, "c": 9.382, "beta": 109.55}, "sites": [["Ti", "4e", 0.2198, 0.0088, 0.2558], ["P", "4e", 0.18, 0.6973, 0.45], ["P", "4e", 0.4216, 0.2363, 0.5581], ["O", "4e", 0.0492, 0.5788, 0.334], ["O", "4e", 0.1418, 0.6263, 0.8957], ["O", "4e", 0.1666, 0.6724, 0.6057], ["O", "4e", 0.2916, 0.1834, 0.4012], ["O", "4e", 0.3077, 0.1467, 0.1236], ["O", "4e", 0.4019, 0.6547, 0.4598], ["O", "4e", 0.4875, 0.5911, 0.8418]], "relaxed_in": "r²SCAN", "starting_structure": "a calculated one from the Materials Project"}, "ground_state": {"method": "r²SCAN", "program": "our DFT code", "energy_above_hull_meV_per_atom": 10, "magnetic_order": "none"}, "notes_on_the_results": {"notes": ["The basins leave out 4% of the cell, where the density is under 0.001 electrons per bohr³.", "The remaining notes are on the crystal's structure and ground state.", "The crystal lies 10 meV per atom above another structure of this formula, one built by analogy with a form of TiAs₂O₇, in space group P2_1/c too but with its atoms arranged differently."]}, "run_times": {"this_property": ["Our DFT code, r²SCAN single point with Bader charges (40 atoms, 72 k-points): 27 s on 16 vCPUs (Intel Xeon)."]}}